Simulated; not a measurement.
{"series": "Loss of a proton from M(III) with 1 × silicate, at a net charge of 0", "what_changes": "the element M", "about": "These values are gathered from the members' own records, and the series may have further members that aren't given here. A pair of members is compared in the methods that have both. The methods disagree on it if two put it in opposite orders, each by more than any stated margin, and it's otherwise too close to tell if one is within that margin. Signs are counted likewise. A percentage is null where the mean size is within the margin. Agreement between methods doesn't show that they're right.", "quantities": [{"quantity": "pKa, with 12 outer waters", "methods_and_checks": ["Single points in def2-TZVPD and SMD water, with any CCSD(T) in a local approximation (DLPNO) and near its basis limit, on B3LYP-D4's structures and vibrations of the lowest forms that a learned potential proposed, at 25 °C. Any CCSD(T) has ωB97M-V's outer waters. All methods share their arrangements, which scatter by about 6 kJ/mol a solute, so small differences between members may be chance. Against 183 pKa values of complexes and oxoacids that were measured, or follow from measured constants, ωB97M-V's values with 12 outer waters were 1.6 powers of ten off on average (26% of their mean size), with a mean error of −0.3. The other methods' average misses were: PBE0-D3(BJ) 2.2, r²SCAN-D4 2.6, CCSD(T) 2.1 (on 81). Between like-charged cases that differ only in the ion or the ligand, the 1548 changes were off by 55% of their measured mean size, and 90% of the 1221 of a power of ten or more had the right sign. Within one oxidation state, the 563 changes were off by 80% of their measured mean size, and 85% of the 362 of a power of ten or more had the right sign. The check of ωB97M-V, whose marks were 2 powers of ten, 50% and 85%, was missed. "], "members": [{"member": "B", "note": "[B(H₃SiO₄)(OH)₂] + H₂O ⇌ [B(H₃SiO₄)(OH)₃]⁻ + H⁺.", "ωB97M-V": 6.6, "PBE0-D3(BJ)": 6.7, "r²SCAN-D4": 6.0, "CCSD(T)": 7.6}, {"member": "As", "note": "[As(H₃SiO₄)(OH)₂] ⇌ [As(H₂SiO₄)(OH)₂]⁻ + H⁺.", "ωB97M-V": 9.3, "PBE0-D3(BJ)": 8.1, "r²SCAN-D4": 7.2, "CCSD(T)": 9.8}, {"member": "Sb", "note": "[Sb(H₃SiO₄)(OH)₂] + H₂O ⇌ [Sb(H₂SiO₄)(OH)₂(H₂O)]⁻ + H⁺.", "ωB97M-V": 9.8, "PBE0-D3(BJ)": 8.8, "r²SCAN-D4": 7.9, "CCSD(T)": 11.2}], "agreement": {"margin": 0.5, "all methods": {"on_each_member's_sign": {"agree": 3, "disagree": 0}, "on_each_pair's_order": {"agree": 2, "disagree": 0, "too_close_to_tell": 1}}, "PBE0-D3(BJ) against ωB97M-V": {"on_each_member's_sign": {"agree": 3, "disagree": 0}, "on_each_pair's_order": {"agree": 2, "disagree": 0, "too_close_to_tell": 1}, "mean_difference": -0.7, "mean_absolute_difference_as_percent_of_the_mean_size": 8.9, "mean_absolute_difference_in_changes_between_members_as_percent_of_their_mean_size": 40.6}, "r²SCAN-D4 against ωB97M-V": {"on_each_member's_sign": {"agree": 3, "disagree": 0}, "on_each_pair's_order": {"agree": 2, "disagree": 0, "too_close_to_tell": 1}, "mean_difference": -1.53, "mean_absolute_difference_as_percent_of_the_mean_size": 17.9, "mean_absolute_difference_in_changes_between_members_as_percent_of_their_mean_size": 46.9}, "CCSD(T) against ωB97M-V": {"on_each_member's_sign": {"agree": 3, "disagree": 0}, "on_each_pair's_order": {"agree": 2, "disagree": 0, "too_close_to_tell": 1}, "mean_difference": 0.967, "mean_absolute_difference_as_percent_of_the_mean_size": 11.3, "mean_absolute_difference_in_changes_between_members_as_percent_of_their_mean_size": 28.1}}}, {"quantity": "pKa, with no outer waters", "methods_and_checks": ["Single points in def2-TZVPD and SMD water, with any CCSD(T) in a local approximation (DLPNO) and near its basis limit, on B3LYP-D4's structures and vibrations of the lowest forms that a learned potential proposed, at 25 °C. Each species' form was chosen by ωB97M-V, allowing for outer waters, and so needn't be its lowest without them, or in another method. Against 184 pKa values of complexes and oxoacids that were measured, or follow from measured constants, ωB97M-V's values with no outer waters were 3.7 powers of ten off on average (61% of their mean size), with a mean error of −1.6. The other methods' average misses were: PBE0-D3(BJ) 3.7, r²SCAN-D4 3.6, LC-ωPBE-D3(BJ) 3.8, CCSD(T) 4.3 (on 98). Between like-charged cases that differ only in the ion or the ligand, the 1583 changes were off by 91% of their measured mean size, and 87% of the 1256 of a power of ten or more had the right sign. Within one oxidation state, the 564 changes were off by 118% of their measured mean size, and 85% of the 363 of a power of ten or more had the right sign. The check of ωB97M-V, whose marks were 2 powers of ten, 50% and 85%, was missed. "], "members": [{"member": "B", "note": "[B(H₃SiO₄)(OH)₂] + H₂O ⇌ [B(H₃SiO₄)(OH)₃]⁻ + H⁺.", "ωB97M-V": 8.8, "PBE0-D3(BJ)": 11.6, "r²SCAN-D4": 10.2, "LC-ωPBE-D3(BJ)": 11.3, "CCSD(T)": 11.5}, {"member": "As", "note": "[As(H₃SiO₄)(OH)₂] ⇌ [As(H₂SiO₄)(OH)₂]⁻ + H⁺.", "ωB97M-V": 10.6, "PBE0-D3(BJ)": 12.6, "r²SCAN-D4": 11.2, "LC-ωPBE-D3(BJ)": 12.7, "CCSD(T)": 12.7}, {"member": "Sb", "note": "[Sb(H₃SiO₄)(OH)₂] + H₂O ⇌ [Sb(H₂SiO₄)(OH)₂(H₂O)]⁻ + H⁺.", "ωB97M-V": 12.7, "PBE0-D3(BJ)": 14.8, "r²SCAN-D4": 12.9, "LC-ωPBE-D3(BJ)": 15.4, "CCSD(T)": 15.7}], "agreement": {"margin": 0.5, "all methods": {"on_each_member's_sign": {"agree": 3, "disagree": 0}, "on_each_pair's_order": {"agree": 3, "disagree": 0}}, "PBE0-D3(BJ) against ωB97M-V": {"on_each_member's_sign": {"agree": 3, "disagree": 0}, "on_each_pair's_order": {"agree": 3, "disagree": 0}, "mean_difference": 2.3, "mean_absolute_difference_as_percent_of_the_mean_size": 21.5, "mean_absolute_difference_in_changes_between_members_as_percent_of_their_mean_size": 20.5}, "r²SCAN-D4 against ωB97M-V": {"on_each_member's_sign": {"agree": 3, "disagree": 0}, "on_each_pair's_order": {"agree": 3, "disagree": 0}, "mean_difference": 0.733, "mean_absolute_difference_as_percent_of_the_mean_size": 6.9, "mean_absolute_difference_in_changes_between_members_as_percent_of_their_mean_size": 30.8}, "LC-ωPBE-D3(BJ) against ωB97M-V": {"on_each_member's_sign": {"agree": 3, "disagree": 0}, "on_each_pair's_order": {"agree": 3, "disagree": 0}, "mean_difference": 2.43, "mean_absolute_difference_as_percent_of_the_mean_size": 22.7, "mean_absolute_difference_in_changes_between_members_as_percent_of_their_mean_size": 15.4}, "CCSD(T) against ωB97M-V": {"on_each_member's_sign": {"agree": 3, "disagree": 0}, "on_each_pair's_order": {"agree": 3, "disagree": 0}, "mean_difference": 2.6, "mean_absolute_difference_as_percent_of_the_mean_size": 24.3, "mean_absolute_difference_in_changes_between_members_as_percent_of_their_mean_size": 23.1}}}]}